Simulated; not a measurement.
{"property": "capture of carriers at a defect's level", "host": "wurtzite AlN", "formula": "AlN", "space_group": "P6_3mc", "defect": "S on a site of N next to a vacancy of Al", "symbol": "S_N–v_Al", "level": "(+1/0)", "series": ["Capture at the levels of S_N–v_Al in wurtzite AlN", "Capture at the (+1/0) level of S_N in wurtzite AlN, alone and with a neighbouring defect", "Capture at the (+1/0) level of v_Al in wurtzite AlN, alone and with a neighbouring defect"], "method": "Every value is calculated by DFT, and not measured, in our plane-wave PAW DFT code. Each is under its method's name: the screened hybrid HSE06; DD-r²SCAN, which is r²SCAN with a share of 1/ε∞ = 0.236 of unscreened exact exchange; the middle-range hybrid HISS; or plain r²SCAN, whose gap is too narrow. The cell has 160 sites, on r²SCAN's lattice, with one mean-value k-point and smooth cutoffs centred on 480 eV (HSE06 and HISS) and 510 eV (DD-r²SCAN and r²SCAN). Each charge's start came from a search of many sites, shapes and spins in r²SCAN and HSE06, on an earlier build. HSE06 relaxed those starts. To find two states that a downhill path joins, one charge's structure is then given the other charge and relaxed. Each method relaxed both states at those spins, and followed each along the line through the minima, with closed shells kept unpolarised. Lower electronic states were searched for at both minima's structures, and not at the other points. The points take a looser SCF tolerance than the default, which moved a test's energy by under 0.2 meV. Where the carrier leaves its orbital on the defect, the difference of the two curves is extended as a straight line. Levels have Kumagai and Oba's correction (Phys. Rev. B 89, 195205), and count from that method's own band edges. The ions beyond the cell are added, as a second vibration that a point charge displaces, to the relaxation energies, Huang–Rhys factors, light, barriers and cross-sections. Cross-sections follow Alkauskas, Yan and Van de Walle (Phys. Rev. B 90, 075202), on each method's anharmonic curves. All take HSE06's electron–phonon coupling with the bands within 26 meV of the edge, uncorrected for the cell's charge, and a point charge's Sommerfeld factor at HSE06's harmonic mean mass. That analysis is by our own code. There is no spin–orbit coupling, dispersion term, vibrational entropy or narrowing of the gap by vibrations.", "lab_check": {"result": "This kind missed most of the marks that were set before it was compared with measurements. Only its levels passed. The figures are HSE06's, mostly for Si, Ge and GaN, and no gate oxide or silicon nitride was checked.", "levels": "Passed in HSE06 and DD-r²SCAN, and missed in the other two. 55 of 57 were found, and missed by 0.13 eV on average (10% of the gap), and by up to 0.67. DD-r²SCAN's missed by 0.13, HISS's by 0.18 and r²SCAN's by 0.28. Differences within a host missed by 0.14 eV, which is 90% of their mean size, though those over 0.2 eV had the right sign in 93% of pairs. The only three in oxides (Ga₂O₃ and ZnO) were all about 0.4 eV too shallow (34 to 71% of their depth). HSE06's gaps of GaN and AlN are 8% too narrow, and the other hybrids' 5 to 16% too wide. Oxides' gaps may be further off.", "relaxation_energies": "Missed. 20 were too large by 0.17 eV on average (53% of the measured mean), as an offset and not a factor, and the other hybrids' were larger still. In GaN about 0.07 eV of that comes from how the measured ones are defined. Changes within a host were good to 28%, and those over 0.1 eV had the right sign in 96% of pairs. Ten phonon energies were 37% too low, largely as they leave out the ions beyond the cell.", "light": "Missed. All 16 energies were too low, by 0.45 eV on average (17%; DD-r²SCAN's missed by 12% and HISS's by 11%) and by up to 1.3 in ZnO, though changes over 0.2 eV within a host all had the right sign. Ten widths in GaN were within 11% on average, but their order was unreliable.", "cross_sections": "Missed badly. 30 of 44 got a value. The 16 that release under three times their relaxation energy were off by a median factor of 10, and by up to 10⁵. The other 14 were off by a median factor of about 6,000, and by up to 10¹⁰ or more, nearly all too low, as were all 7 at attractive centres.", "barriers": "Missed. The cross-sections' own had a value for only 11, which missed by 0.02 eV on average, or as much as their size. Of the 16 classical barriers on the curves, 8 were under 0.1 eV, and the rest were 0.12 to 2.3 eV. So a high barrier or a small cross-section here doesn't show that the real capture is slow."}, "known_error": "A random sample, of 69 levels of 25 defects, was repeated in HSE06 in a cell about twice as large, at one k-point. In gaps over 2 eV the levels moved by 0.3% of the gap on average, the relaxation energies by 1.5% of their mean and the barriers by 5% of theirs. In narrower gaps those were 1.3%, 7% and 27%, the last mostly in a few cases. Cross-sections typically moved under twofold, but at worst by over 10⁵ (in Ge). By the later, fuller set of those repeats, about one in nine distances between the minima, and one in seven Huang–Rhys factors, moved by 10% or more. Searching 26 crossings in all coordinates changed their barriers by about 20% of their mean, and lowered 5 by over 0.1 eV. In a small cell, VASP's HSE06 repeated 172 sums of the two relaxation energies to 0.3% of their mean in the wider gaps, and to 0.5% in the narrower. In one more it ended in another electronic state, and was 55% higher. A barrier that rests on an extended curve is rough. Searching 61 defects again, with three times the random moves, found a lower state at 7 of their 183 stable charges (4%).", "definitions": "Q is the mass-weighted distance along the straight line from the higher charge's minimum (x = 0) to the lower's (x = 1). A charge's relaxation energy is its energy at the other's structure above its own minimum. Its phonon energy is from the cell's curvature along Q about that minimum, and its Huang–Rhys factor counts the phonons in its relaxation. A barrier on the curves is the least classical energy at which the two states meet, with the carrier at its band's edge. Tunnelling or a crossing off the line can make a real activation energy far lower, and a repulsive centre's field adds to it. Marcus's is (released − λ)²/4λ, for the mean relaxation energy λ, where the two are within twofold. A capture is inverted if it releases more than the final charge's relaxation energy. Light's energies are vertical ones, between the level and that band's edge. They're given where they lie in the gap and both charges keep the carrier on the defect, and don't show that it glows. A width is at half height, for a Gaussian. It takes one vibration along the line for all those in the cell, and so is narrower than they would give wherever soft and stiff ones both take part. A cross-section is for direct capture by many phonons alone, into one final structure, and is the coefficient over √(3kT/m), with the density-of-states mass. It leaves out capture through excited or hydrogen-like states, other vibrations, Auger capture and light, so a real one can be far larger. The carrier is taken to be in its band, though many oxides trap holes by themselves. A host's atom between the sites, with an empty site beside it, has sometimes just swung aside by about 1 Å, with its bonds whole. A small v is a vacancy.", "notes_with_values_in_HSE06_unless_they_name_another_method": ["Some of these results are doubtful; see the notes after them."], "band_gap_eV": {"HSE06": 5.59, "DD-r²SCAN": 6.65, "HISS": 6.62, "r²SCAN": 4.91}, "level_above_valence_band_eV": {"HSE06": 1.58, "DD-r²SCAN": 2.15, "HISS": 2.08, "r²SCAN": 1.07}, "distance_between_the_minima_u½Å": {"HSE06": 1.16, "DD-r²SCAN": 1.18, "HISS": 1.18, "r²SCAN": 1.1}, "longest_move_of_an_atom_Å": {"HSE06": 0.1, "DD-r²SCAN": 0.11, "HISS": 0.11, "r²SCAN": 0.09}, "part_of_each_relaxation_energy_from_ions_beyond_the_cell_eV": 0.2, "states": [{"charge": 1, "net_spin_μB": 3, "structure_in_HSE06": "One S lies 0.48 Å from a 4-fold site of N, with 3 Al at 2.26 to 2.30 Å and 1 N at 2.93 Å. A 4-fold site of Al is empty, 1.41 Å from the S.", "relaxation_energy_eV": {"HSE06": 0.78, "DD-r²SCAN": 0.85, "HISS": 0.9, "r²SCAN": 0.68}, "phonon_energy_meV": {"HSE06": 60, "DD-r²SCAN": 62, "HISS": 63, "r²SCAN": 57}, "Huang_Rhys_factor": {"HSE06": 12.0, "DD-r²SCAN": 12.0, "HISS": 13.0, "r²SCAN": 10.0}}, {"charge": 0, "net_spin_μB": 2, "structure_in_HSE06": "One S lies 0.43 Å from a 4-fold site of N, with 3 Al at 2.24 to 2.25 Å. A 4-fold site of Al is empty, 1.46 Å from the S.", "relaxation_energy_eV": {"HSE06": 0.71, "DD-r²SCAN": 0.84, "HISS": 0.88, "r²SCAN": 0.53}, "phonon_energy_meV": {"HSE06": 63, "DD-r²SCAN": 65, "HISS": 66, "r²SCAN": 57}, "Huang_Rhys_factor": {"HSE06": 9.9, "DD-r²SCAN": 12.0, "HISS": 12.0, "r²SCAN": 7.5}}], "electron_capture": {"reaction": "S_N–v_Al(+1) + e⁻ → S_N–v_Al(0)", "centre": "attractive", "energy_released_eV": {"HSE06": 4.01, "DD-r²SCAN": 4.5, "HISS": 4.54, "r²SCAN": 3.84}, "barrier_rests_on_an_extended_curve_in": "HSE06, DD-r²SCAN and HISS", "barrier_on_the_curves_eV": {"HSE06": "over 2.5", "DD-r²SCAN": "over 2.5", "HISS": "over 2.5", "r²SCAN": "not found, as the level stops moving"}, "Marcus's_barrier_eV": {"HSE06": "over 2.5", "DD-r²SCAN": "over 2.5", "HISS": "over 2.5", "r²SCAN": "over 2.5"}, "emitted_light_eV": {"HSE06": 3.31, "DD-r²SCAN": 3.67, "HISS": 3.66, "r²SCAN": 3.31}, "its_width_at_0_K_eV": {"DD-r²SCAN": 0.56, "HISS": 0.59, "r²SCAN": 0.4}, "absorbed_light_that_frees_the_carrier_eV": {"HSE06": 4.8, "DD-r²SCAN": 5.35, "HISS": 5.44, "r²SCAN": 4.51}, "doubts_on_the_cross_section": "In HSE06 the capture releases over three times its relaxation energy, where one vibration gives far too little, and other routes usually take over. An attractive centre often captures much faster through its hydrogen-like states.", "direct_multiphonon_cross_section_at_300_K_cm²": {"HSE06": "under 1e-24", "DD-r²SCAN": "under 1e-24", "HISS": "under 1e-24"}, "in_HSE06": {"coupling_eV_per_u½Å": 0.013, "coupling_taken_at": "S_N–v_Al(0)", "Sommerfeld_factor_at_300_K": 11.0}}, "hole_capture": {"reaction": "S_N–v_Al(0) + h⁺ → S_N–v_Al(+1)", "centre": "neutral", "energy_released_eV": {"HSE06": 1.58, "DD-r²SCAN": 2.15, "HISS": 2.08, "r²SCAN": 1.07}, "barrier_rests_on_an_extended_curve_in": "r²SCAN", "barrier_on_the_curves_eV": {"r²SCAN": 0.06}, "Marcus's_barrier_eV": {"HSE06": 0.23, "DD-r²SCAN": 0.5, "HISS": 0.4, "r²SCAN": 0.09}, "emitted_light_eV": {"HSE06": 0.8, "DD-r²SCAN": 1.29, "HISS": 1.18, "r²SCAN": 0.39}, "its_width_at_0_K_eV": {"HSE06": 0.56, "DD-r²SCAN": 0.59, "HISS": 0.61}, "absorbed_light_that_frees_the_carrier_eV": {"HSE06": 2.29, "DD-r²SCAN": 2.98, "HISS": 2.96, "r²SCAN": 1.6}, "direct_multiphonon_cross_section_at_300_K_cm²": {"HSE06": 1.2e-16, "DD-r²SCAN": 2.2e-18, "HISS": 9.4e-18, "r²SCAN": 8.4e-16}, "its_range_among_the_hybrids_in_decades": 1.7, "in_HSE06": {"coupling_eV_per_u½Å": 0.12, "coupling_taken_at": "S_N–v_Al(0)", "Sommerfeld_factor_at_300_K": 1.0, "coefficient_at_300_K_cm³_per_s": 1.1e-09, "cross_section_cm²": {"150 K": 1.2e-16, "450 K": 1.6e-16}, "its_activation_energy_near_300_K_eV": 0.01}}, "agreement_between_methods": {"the_level_lies": {"in the gap's lower half": "HSE06, DD-r²SCAN, HISS and r²SCAN"}, "the_lower_barrier_on_the_curves_is": {"the hole's": "HSE06, DD-r²SCAN and HISS"}, "the_electron's_capture_is": {"inverted": "HSE06, DD-r²SCAN, HISS and r²SCAN"}, "the_hole's_capture_is": {"inverted": "HSE06, DD-r²SCAN, HISS and r²SCAN"}, "range_of_λ_among_the_hybrids_as_percent_of_its_mean": 18}, "atoms_in_HSE06": {"orbital_that_takes_the_carrier": "By Löwdin's projections at x = 0.5 and one k-point, which can make like atoms differ, it has 65% on N3 (mostly p) and 7% on S1 (mostly p), and 3% on the half of the atoms that is furthest from the defect.", "bonds_and_near_distances_that_change_most_Å_from_+1_to_0": ["N3–S1 2.928 → 3.041", "Al6–N3 1.882 → 1.797", "Al5–N3 1.880 → 1.796", "N3–Al4 1.879 → 1.806", "Al7–N7 1.900 → 1.969", "Al3–S1 2.300 → 2.249", "N2–N3 3.522 → 3.559", "N1–N3 3.517 → 3.552", "N4–Al5 1.876 → 1.910"], "shortest_distances_between_a_vacancy's_neighbours_Å": ["N–S 2.96 → 2.98 (3.11 in the perfect crystal)", "N–S 2.96 → 2.98 (3.11 in the perfect crystal)", "N–S 2.93 → 3.04 (3.07 in the perfect crystal)", "N–N 3.52 → 3.55 (3.07 in the perfect crystal)", "N–N 3.52 → 3.56 (3.07 in the perfect crystal)", "N–N 3.55 → 3.55 (3.11 in the perfect crystal)"], "columns": "atom | place at x = 0, in Å from the defect's middle | move to x = 1, in Å | moments at x = 0 and 1, in μB | Bader charges likewise", "nearest_atoms": ["S1 | -0.58 -0.33 -0.22 | -0.03 -0.02 -0.06 | 0.16 0.09 | -1.52 -1.57", "N1 | 0.57 2.38 -0.47 | 0.00 0.00 -0.01 | 0.71 0.71 | -1.76 -1.76", "N2 | 2.35 -0.69 -0.47 | 0.00 0.00 -0.01 | 0.71 0.71 | -1.76 -1.76", "N3 | 0.57 0.33 2.39 | 0.02 0.01 0.04 | 0.69 0.02 | -1.78 -2.40", "Al1 | -2.64 0.44 0.30 | 0.01 -0.01 0.00 | 0.01 0.01 | 2.46 2.46", "Al2 | -0.94 -2.51 0.29 | 0.00 0.01 0.00 | 0.01 0.01 | 2.46 2.46", "Al3 | -0.93 -0.54 -2.48 | -0.01 -0.01 -0.01 | 0.01 0.00 | 2.46 2.46", "Al4 | -1.03 -0.60 2.73 | 0.07 0.04 0.00 | 0.02 0.00 | 2.49 2.49", "Al5 | 2.17 -0.59 2.73 | -0.06 0.04 0.01 | 0.03 0.00 | 2.48 2.48", "Al6 | 0.57 2.18 2.73 | 0.01 -0.07 0.01 | 0.03 0.00 | 2.48 2.48", "N4 | 2.12 -2.37 2.12 | 0.00 0.01 0.01 | 0.00 0.00 | -2.48 -2.48", "N5 | 2.13 -0.57 4.62 | 0.04 -0.02 0.04 | 0.04 0.00 | -2.46 -2.49", "N6 | 0.57 2.14 4.63 | 0.00 0.04 0.03 | 0.04 0.00 | -2.46 -2.49", "Al7 | 0.57 0.33 5.20 | 0.01 0.00 -0.10 | 0.01 0.00 | 2.48 2.49", "N7 | 0.57 0.34 7.09 | 0.00 0.00 -0.03 | 0.00 0.00 | -2.48 -2.48"]}, "curves_in_HSE06": {"columns": "x | Q in u½Å | the cell's energy in eV above its own minimum, of S_N–v_Al(+1) | of S_N–v_Al(0). Brackets mark a point that the curve leaves out, as one charge's electrons are changing their state there or before it, and a dash one that wasn't obtained.", "points": ["-2.21 | -2.55 | 2.591 | –", "-1.60 | -1.85 | 1.392 | –", "-1.04 | -1.20 | 0.593 | (1.303)", "-0.49 | -0.57 | 0.137 | (0.768)", "0.00 | 0.00 | 0.000 | (0.509)", "0.25 | 0.29 | 0.036 | 0.324", "0.50 | 0.58 | 0.144 | 0.150", "0.75 | 0.87 | 0.326 | 0.039", "1.00 | 1.16 | 0.581 | 0.000", "1.48 | 1.71 | 1.281 | 0.150", "1.96 | 2.26 | (2.201) | 0.613", "2.43 | 2.81 | (3.162) | 1.413", "2.91 | 3.37 | – | 2.615"]}, "host_crystal": {"primitive_cell_Å": ["3.1071 0.0000 0.0000", "-1.5536 2.6908 0.0000", "0.0000 0.0000 4.9789"], "supercell_matrix": [[-4, 0, 0], [1, -2, 2], [2, 5, 0]], "nearest_image_Å": 12.4, "means_over_directions_in_r²SCAN": {"optical_permittivity": 4.24, "static_permittivity": 8.23, "mean_longitudinal_optical_phonon_meV": 113}, "masses_of_one_band_and_valley_in_HSE06": {"electron": {"density_of_states": 0.3, "harmonic_mean": 0.3}, "hole": {"density_of_states": 1.6, "harmonic_mean": 0.64}}}, "notes_on_the_results": {"notes_with_values_in_HSE06_unless_they_name_another_method": ["In the search for starts S_N–v_Al(+1) had another spin within 0.1 eV, so its spin is undecided.", "In HSE06 the carrier changes its orbital on the defect between the minima. The curves keep to one orbital, so barriers beyond that change are less sure.", "In r²SCAN the level stops moving along the line before it reaches the conduction band. An excited state, which an extended curve may follow, or other motions could still take it there, so this doesn't show that electrons are captured slowly.", "In r²SCAN the carrier moves to other atoms on the way to the conduction band, and the curves follow it. Its first orbital might still reach the band."]}, "run_times": ["HSE06 relaxation and search for lower electronic states in our DFT code, 3 runs (159 atoms): 18 to 30 s each on one H100.", "HSE06 in our DFT code: both charges' relaxations, the points of both curves, and the searches for lower electronic states (159 atoms): 181 s on one H100.", "HSE06 relaxation of the perfect supercell, and band edges in the primitive cell, in our DFT code (160 atoms): 16 s on one H200.", "HSE06 electron–phonon couplings with the band edges in our DFT code (159 atoms): 108 s on one H100.", "DD-r²SCAN in our DFT code: both charges' relaxations, the points of both curves, and the searches for lower electronic states (159 atoms): 169 s on one H100.", "DD-r²SCAN relaxation of the perfect supercell, and band edges in the primitive cell, in our DFT code (160 atoms): 17 s on one H200.", "HISS in our DFT code: both charges' relaxations, the points of both curves, and the searches for lower electronic states (159 atoms): 168 s on one H100.", "HISS relaxation of the perfect supercell, and band edges in the primitive cell, in our DFT code (160 atoms): 34 s on one H200.", "r²SCAN in our DFT code: both charges' relaxations, the points of both curves, and the searches for lower electronic states (159 atoms): 730 s on 32 vCPUs (AMD EPYC 9755).", "r²SCAN relaxation of the perfect supercell, and band edges in the primitive cell, in our DFT code (160 atoms): 12 s on one H200."]}